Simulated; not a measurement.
{"formula": "Y2Mo3O12", "space_group": "P-42_1m", "property": "point defect", "of": {"defect": "Mo on Y's site"}, "method": {"name": "r²SCAN supercell at one k-point, searched from several starting structures in PBEsol, corrected for its size, and set against HSE06's band edges", "program": "VASP 6.6.1, with our DFT code for the band edges and the permittivity, and pydefect 0.10.1 for the correction"}, "notes": ["Charges from +3 to −1 were calculated, in a supercell of 68 atoms whose images lie 10.4 Å apart. There, at one mean-value k-point, away from Γ, VASP relaxed 21 defect structures with PBEsol, and then, with r²SCAN, the best at each charge that the defect held. A relaxation stops, often at its first step in the second functional, once it is predicted to gain under 4 meV more in the first or 8 meV in the second, and that gain is counted. One that runs out of steps may have up to 50 meV left. The size correction (after Kumagai and Oba) uses a static permittivity of 8.0 to 8.3 by axis.", "The remaining notes are on the crystal's structure and ground state.", "A real form can lie above another if it is made at high pressure or temperature. DFT can also misrank two forms, as r²SCAN puts rutile above anatase, and hcp Co above bcc.", "In a wide-gap oxide of Ti, V, Nb, Ta, Mo or W, the gap in r²SCAN is typically 0 to 15% below the measured edge of absorption, by our tests."], "caution": "Some of these results are doubtful; see the notes after them.", "values": {"host_band_gap_eV": 5.02, "stable_charges": [3, 2, 1, 0, -1], "transition_levels": [{"charges": "+3/+2", "above_valence_band_eV": 1.22, "below_conduction_band_eV": 3.8}, {"charges": "+2/+1", "above_valence_band_eV": 1.99, "below_conduction_band_eV": 3.03}, {"charges": "+1/0", "above_valence_band_eV": 3.75, "below_conduction_band_eV": 1.27}, {"charges": "0/-1", "above_valence_band_eV": 4.8, "below_conduction_band_eV": 0.22}], "formation_energy_with_fermi_level_at_valence_band_top_eV": {"+3": -4.6, "+2": -3.38, "+1": -1.39, "0": 2.36, "-1": 7.16}, "formation_energy_with_fermi_level_in_mid_gap_eV": 1.12, "growth_for_these_energies": {"favours_the_defect": "most", "chemical_potentials_from_elements_at_0_K_eV": {"Mo": -2.0, "Y": -7.14}, "in_equilibrium_with": ["solid MoO₂ from the Materials Project", "solid YMo₁₆O₄₄ (structure by analogy)"]}, "opposite_growth": {"chemical_potentials_from_elements_at_0_K_eV": {"Mo": -5.39, "Y": -8.45}, "in_equilibrium_with": ["O₂ gas at 1000 K and 1 bar", "solid Y₂MoO₆ from the Materials Project"], "adds_to_formation_energy_eV": 2.08}, "unpaired_electrons": {"+3": 0, "+2": 1, "+1": 2, "0": 3, "-1": null}, "capture_of_a_carrier": {"charge_before": 2, "captures": "electron", "zero_phonon_line_eV": 3.03, "relaxation_energy_eV": 0.66, "mean_phonon_energy_meV": 96, "huang_rhys_factor": 6.9, "classical_barrier_to_nonradiative_capture_eV": 2.1, "emission_peak_if_radiative_eV": 2.37, "emission_width_at_300_K_eV": 0.61}}, "structure": {"cell": {"a": 7.366, "c": 10.569}, "sites": [["Y", "4e", 0.1865, 0.6865, 0.2615], ["Mo", "2a", 0, 0, 0], ["Mo", "4e", 0.2069, 0.7069, 0.6444], ["O", "4e", 0.1946, 0.6946, 0.4789], ["O", "4e", 0.3734, 0.8734, 0.6904], ["O", "8f", 0.0045, 0.225, 0.704], ["O", "8f", 0.0407, 0.8095, 0.0967]], "relaxed_in": "r²SCAN", "starting_structure": "a calculated one from the Materials Project"}, "ground_state": {"method": "r²SCAN", "program": "our DFT code", "energy_above_hull_meV_per_atom": 8, "magnetic_order": "none"}, "notes_on_the_results": {"notes": ["Aligned by the mean electrostatic potential, HSE06's valence-band top lies 0.70 eV below r²SCAN's, and its conduction-band bottom 0.36 eV above r²SCAN's, whose gap is 3.96 eV with the supercell's settings. Unless it is said below, a deep level stays put while those edges move, so its depth changes by that edge's shift.", "At a charge of +3, it has 7 O at 1.89 to 2.11 Å, where Y had 7 O at 2.24 to 2.40 Å. At a charge of +2, with one unpaired electron and 85% of the atoms' spin on one Mo, it has 7 O at 1.96 to 2.14 Å, where Y had 7 O at 2.24 to 2.40 Å. At a charge of +1, with two unpaired electrons and 85% of the atoms' spin on one Mo, it has 7 O at 2.02 to 2.22 Å, where Y had 7 O at 2.24 to 2.40 Å. At a charge of 0, with three unpaired electrons and 79% of the atoms' spin on one Mo, it has 7 O at 1.99 to 2.32 Å, where Y had 7 O at 2.24 to 2.40 Å. At a charge of −1, with two unpaired electrons and 69% of the atoms' spin on one Mo, it has 7 O at 1.98 to 2.48 Å, where Y had 7 O at 2.24 to 2.40 Å, and lies 0.3 Å off the site.", "At a charge of +2 the defect can capture an electron from the conduction-band bottom, which frees 3.03 eV. The atoms then move, by 1.4 amu^½ Å in mass-weighted distance, and give 0.66 eV to phonons, so the emission peaks at 2.37 eV. Of that relaxation, 0.32 eV is the correction for the cell's size, mostly for the ions' polarisation beyond it. The motion and its forces are only those within the cell. By the forces that set off that motion, the phonons' mean energy is 96 meV, and so the Huang–Rhys factor is 6.9. That makes the band 0.60 eV wide at half its height in the cold, and 0.61 eV at 300 K. The two states' parabolas cross 2.1 eV up, which is the classical barrier to capture without light. Any error in HSE06's gap passes into these energies. Stiff modes rule the phonons' mean energy, so the Huang–Rhys factor is a lower bound. The electron is taken from its band's edge, though by this method it first traps itself in this crystal, by 0.67 eV, which would lower the zero-phonon line by as much. In our tests in GaN, this method's emission peaks were 0.15 to 0.9 eV too low.", "Where Mo has a partly filled d or f shell, its levels are less sure, since r²SCAN misplaces such a shell. The spin isn't settled, since with no unpaired electrons the charge of −1 lies only about 0.01 eV higher than with two.", "O₂ is taken as no richer than at 1000 K and 1 bar, and all else is at 0 K. With the Fermi level less than 1.69 eV above the valence-band top its energy is below zero, so it would form until it had pushed the Fermi level back.", "The size correction reaches 1.8 eV, so the energy at a charge of +3 is less sure. The level (0/−1) lies inside r²SCAN's own conduction band, and would leave the gap if it moved with that edge to HSE06's. By this method, the last electron at a charge of −1 is bound hardly more deeply, if at all, than one that traps itself in the perfect crystal, which gains 0.67 eV with its self-interaction avoided. So it may belong or pass to the host, and that charge may not be stable. Each charge's spin was chosen at a k-point that splits degenerate levels, and in PBEsol unless another came close there, so a higher one may be the true one. Only the nearest neighbours are listed, so longer bonds may be left out. In such a compound of Mo, HSE06's gap may be too wide as well as too narrow, and the levels' depths err with it. The edges' error also passes into the formation energies of charged states, and of those with a shallow or localised carrier.", "The remaining notes are on the crystal's structure and ground state.", "The crystal lies 8 meV per atom above another structure of this formula, one built by analogy with a form of Sm₂Mo₃O₁₂, in space group C2/c."], "on_the_method": {"known_error": "This sort of defect wasn't checked systematically, but donors' levels deeper than 0.1 eV were 0.4 eV from measured ones on average, and anion vacancies' 0.6 eV; formation energies were 0.5 eV off for Schottky and Frenkel pairs, nearly all in halides, and a like calculation of neutral oxygen vacancies was 0.8 eV off."}}, "run_times": {"this_property": ["Our DFT code, r²SCAN single point (34 atoms, 3×3×3 k-mesh): 24 s on 4 vCPUs (Intel Xeon).", "Our DFT code, HSE06 single point with band energies (34 atoms, 8 k-points, bands at 1 k-point): 2.3 min on 16 vCPUs (Intel Xeon).", "Our DFT code, r²SCAN single point with band energies (34 atoms, 32 k-points, bands at 4 k-points): 42 s on 4 vCPUs (Intel Xeon).", "Our DFT code, r²SCAN DFPT Γ-point phonons, permittivity and Born charges with their ground state (34 atoms, 3×3×3 k-mesh, further k-points of its own for the field's response): 1.7 min on 16 vCPUs (AMD EPYC).", "pydefect, finite-size charge corrections, 24 runs: 2 to 4 s each on 4 vCPUs, summing to 51 s.", "Its runs, timed or not, include those on the perfect crystal, and any on an element, but not those behind its hull of competing phases."]}}